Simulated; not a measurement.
{"formula": "Sr2ZnAs2", "space_group": "Cmc2_1", "property": "electronic permittivity and Born charges", "method": {"name": "HSE06 perturbation theory, with the ions held, on the structure from r²SCAN+rVV10", "program": "dft", "known_error": "In our tests of HSE06 on 19 crystals without moments, the electronic permittivity was typically 2% from the measured one, and at worst 35% too low."}, "notes": ["The structure's stability wasn't tested in HSE06."], "caution": "Some of these results are doubtful; see the notes after them.", "values": {"electronic_permittivity": null, "refractive_index": null, "principal_refractive_indices": null, "birefringence": null, "reflectance_below_the_gap": null, "electronic_polarisability_Å3_per_formula_unit": null, "electronic_permittivity_tensor": null, "born_charges_e": null}, "structure": {"cell": {"a": 4.323, "b": 16.443, "c": 7.539}, "sites": [["Sr", "4a", 0, 0.0326, 0], ["Sr", "4a", 0, 0.2065, 0.3288], ["Zn", "4a", 0, 0.4075, 0.1462], ["As", "4a", 0, 0.1659, 0.7259], ["As", "4a", 0, 0.4372, 0.7949]], "relaxed_in": "r²SCAN+rVV10", "starting_structure": "a calculated one from the Open Quantum Materials Database"}, "ground_state": {"method": "r²SCAN+rVV10", "program": "dft", "energy_above_hull_meV_per_atom": 5, "magnetic_order": "none"}, "notes_on_the_results": {"notes": ["Those differ slightly, which adds to the error of any difference between the runs, and can by itself fail a check.", "The numbers that follow are only as calculated, and are too unsure to count as results. The response to a field didn't converge with the k-points of our usual mesh, and no finer one was run.", "Electronic permittivity ε∞, with the ions held: 8.41 along a, 8.30 along b and 8.63 along c, with a mean of 8.45. Well below the gap and above the vibrations, the mean gives a refractive index of 2.906, and the birefringence is 0.058.", "Born charges in e, as means over directions: Sr1 +1.97 (principal values +1.30, +2.17 and +2.44), Sr2 +2.41 (principal values +1.60, +2.18 and +3.44), Zn +1.83 (principal values +1.46, +1.88 and +2.16), As1 −3.09 (principal values −3.51, −3.11 and −2.64), As2 −3.12 (principal values −3.63, −3.00 and −2.74).", "Where the gap without exact exchange is narrow or closed, as it is here, HSE06's electronic permittivity can be far off.", "The remaining notes are on the crystal's structure and ground state.", "The crystal lies 5 meV per atom above another structure of this formula, one built by analogy with a form of Ba₂ZnAs₂, in space group Ibam.", "At its size, the gap in r²SCAN+rVV10 is typically 20 to 40% too narrow, by our tests, and can be under half the real one."]}, "run_times": {"this_property": ["HSE06 single point (10 atoms, 45 k-points): 21 s on 16 vCPUs (AMD EPYC).", "HSE06 DFPT permittivity and Born charges with their ground state (10 atoms, 45 k-points): 15 min on 32 vCPUs (AMD EPYC).", "r²SCAN DFPT permittivity and Born charges with their ground state (10 atoms, 45 k-points): 95 s on 16 vCPUs (AMD EPYC).", "r²SCAN DFPT permittivity and Born charges with their ground state (10 atoms, 80 k-points, 270-point k-mesh for the density and further k-points of its own for the field's response): 2.1 min on 16 vCPUs (AMD EPYC).", "Together these used 9.1 vCPU-hours."]}}